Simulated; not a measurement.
{"property": "binding energies and charge levels of a defect pair", "host": "zinc-blende CdTe", "formula": "CdTe", "space_group": "F-43m", "defect": "As on a site of Te next to Ga on a site of Cd", "symbol": "As_Te–Ga_Cd", "method": "The defects' values and the gaps are calculated by DFT, and not measured. The main ones are the hybrid HSE06's, with r²SCAN's beside them where those were obtained. The program is the DFT code (and for some runs version 0.2.0), a plane-wave PAW code, at 420 eV, with one mean-value k-point in each supercell. In every functional the cell is held at r²SCAN's lattice, and the host's sites and the distances between them are r²SCAN's. At each charge r²SCAN relaxed many starts in the small cell (sites, bonds made or broken, spins and random moves), and the best of those in the main cell. HSE06 then relaxed the best few at the charges that might be stable, with further starts where a carrier might settle on one atom. Charged cells have Kumagai and Oba's correction (Phys. Rev. B 89, 195205), by our own code, with the static permittivity. Band edges are the perfect crystal's in the same functional, a hybrid's from a coarse mesh plus r²SCAN's change to a fine one, and they aren't shifted to the measured gap. As a check of the size, r²SCAN's lowest structures were relaxed again in the large cell. There is no spin–orbit coupling, dispersion term or vibrational energy. Each run's spin is collinear and fixed. Open shells with no net spin were tried only on dangling bonds in a covalent crystal, or where some moments had turned over by themselves. Holes on separate anions were mostly tried only with parallel spins, so their net spin is undecided.", "known_error": "Against 60 measured levels of pairs, most of them in Si and none a deep one in an oxide, this method's HSE06 missed by 0.09 eV on average and by at most 0.42, so close levels or spins may be in the wrong order, and 14 of the 60 came out metastable or at or beyond a band's edge. Against 18 measured binding energies HSE06 missed by 0.21 eV on average and by at most 0.74, nearly always binding too strongly. Other functionals' values weren't checked against measurements. Levels in wide-gap oxides and nitrides are probably less sure, since they move with the share of exact exchange. The large cell moved about 95% of r²SCAN's levels and bindings by 0.09 eV or less, though it tends to move a layered host's further. Searching 61 defects again, with three times the random moves, found a lower state in HSE06 for 5 of them, by 0.2 to 0.5 eV, and at 7 of 183 stable charges.", "definitions": "The two parts are nearest neighbours of their kinds of site, and an interstitial lies beside its partner or on an atom beside it. A binding energy is the separate parts' energy less the pair's, so it's positive where they attract. At a fixed charge the parts share it in the cheapest way that their counted states allow, which may leave a hole (h⁺) or an electron (e⁻) to the crystal. At a given Fermi level each has its own stable charge, and electrons come and go at that level. A neutral defect is the lowest of its neutral state and its charged ones with their carriers given to the crystal, at the band's edge or self-trapped. Each charge has the lowest sites, shape and spin that were found for it, so a level may join states on unlike sites. Levels are thermodynamic. Stable charges, structures and unlabelled values are HSE06's. A level at or just beyond an edge is of a localised state, and may lie inside the real gap, above all where HSE06's is too narrow. Another functional's values are for the same charges, from its own valence band, and may lie outside its own gap. They're left out where no such state was obtained in it, or its lowest isn't counted. A state isn't counted if a carrier has over 30% of its weight spread on the far half of the atoms, so shallow, hydrogen-like levels are missing, and such a donor or acceptor shows as charged across the gap. Nor is one in which the host breaks down at an extreme charge, by joining its anions with more holes than the parts bring or by further atoms leaving their sites, though most that have a milder charge's shape do count, as do most pairs with v_O at +2. Such states weren't searched in full. A state's energy is its cell's less the perfect cell's, with its electrons exchanged at the valence band's top and no reservoir for its atoms. Its nearest atoms are in Å from its middle. An atom's moment is the spin in its share of the cell, which can be a neighbour's dangling bond's. A small v is a vacancy.", "notes_with_values_in_HSE06_unless_they_name_another_method": ["Some of these results are doubtful; see the notes after them."], "band_gap_eV": {"HSE06": 1.51, "r2SCAN": 1.17}, "binding_energies": {"at_fixed_charge": [{"reaction": "As_Te(-1) + Ga_Cd(+1) → As_Te–Ga_Cd(0)", "binding_eV": {"HSE06": 0.64, "r2SCAN": 0.62, "r2SCAN_in_the_large_cell": 0.63}}], "by_fermi_level_in_HSE06": [{"fermi_level": "the valence band's top", "reaction": "As_Te(+1) + Ga_Cd(+1) + 2 e⁻ → As_Te–Ga_Cd(0)", "binding_eV": {"HSE06": 0.26}}, {"fermi_level": "mid-gap", "reaction": "As_Te(-1) + Ga_Cd(+1) → As_Te–Ga_Cd(0)", "binding_eV": {"HSE06": 0.64}}, {"fermi_level": "the conduction band's bottom", "reaction": "As_Te(-1) + Ga_Cd(+1) → As_Te–Ga_Cd(0)", "binding_eV": {"HSE06": 0.64}}], "between_neutral_defects_in_HSE06": {"binding_eV": {"HSE06": 2.0}, "with_their_carriers_in_the_crystal": ["Ga_Cd(+1)"]}, "further_apart_in_r2SCAN": {"charge": 0, "about": "Some pairings beyond nearest neighbours, on the nearest pair's kinds of site, each relaxed once at its spin, with no search. A negative energy means that it's bound more strongly.", "pairings": [{"sites_apart_Å": 5.44, "energy_above_the_nearest_pair_eV": {"r2SCAN": 0.37}}]}}, "stable_charges_in_HSE06": [0], "charge_transition_levels": [], "parts_alone": {"As_Te": {"stable_charges_in_HSE06": [1, -1], "charge_transition_levels": [{"transition": "(+1/-1)", "above_valence_band_eV": {"HSE06": 0.19}, "below_conduction_band_in_HSE06_eV": 1.32}], "levels_of_metastable_charges_between": [{"transition": "(+1/0)", "above_valence_band_eV": {"HSE06": 0.23}, "below_conduction_band_in_HSE06_eV": 1.28}, {"transition": "(0/-1)", "above_valence_band_eV": {"HSE06": 0.15}, "below_conduction_band_in_HSE06_eV": 1.36}]}, "Ga_Cd": {"stable_charges_in_HSE06": [1], "charge_transition_levels": []}}, "states": [{"method": "HSE06", "charge": 2, "stable_for_fermi_levels_eV": null, "net_spin_μB": 0, "structure": "One As lies 0.96 Å from a 4-fold site of Te, with 1 Ga at 2.51 Å, 1 Te at 2.68 Å and 2 Cd at 2.70 to 2.72 Å. One Te lies between the sites, with 1 As at 2.68 Å and 3 Cd at 2.90 to 2.96 Å. One Ga lies 0.30 Å from a 4-fold site of Cd, with 1 As at 2.51 Å and 3 Te at 2.65 to 2.72 Å. A 4-fold site of Te is empty, 3.80 Å from the As, 1.18 Å from the Te and 5.17 Å from the Ga.", "energy_eV": {"HSE06": 6603.103}, "of_which_Kumagai_Oba_correction_eV": 0.283}, {"method": "HSE06", "charge": 0, "stable_for_fermi_levels_eV": [0.0, 1.51], "net_spin_μB": 0, "structure": "One Ga lies on a 4-fold site of Cd, with 1 As at 2.43 Å and 3 Te at 2.72 Å. One As lies on a 4-fold site of Te, with 1 Ga at 2.43 Å and 3 Cd at 2.64 Å. Those two atoms are 2.43 Å apart.", "energy_eV": {"HSE06": 6602.857}, "of_which_Kumagai_Oba_correction_eV": 0, "nearest_atoms": ["Ga 0.70 0.70 -0.70", "As -0.70 -0.70 0.70", "Cd -2.25 0.77 2.25", "Cd -2.25 -2.25 -0.77", "Cd 0.77 -2.25 2.25", "Te -0.69 2.36 -2.36", "Te 2.36 -0.69 -2.36", "Te 2.36 2.36 0.69"]}], "search": {"charges_tried": [-2, -1, 0, 1, 2, 3, 4], "r2SCAN_relaxations_in_the_small_cell": 305, "r2SCAN_relaxations_in_the_main_cell": 24, "HSE06_relaxations": 5}, "host_crystal": {"lattice": "relaxed in r²SCAN", "primitive_cell_Å": ["3.2787 -3.2787 0.0000", "-3.2787 0.0000 -3.2787", "3.2787 3.2787 0.0000"], "atoms_Å": ["Cd 0.0000 0.0000 0.0000", "Te 1.6394 -1.6394 -1.6393"], "static_permittivity_in_r2SCAN_xx_yy_zz": [10.7, 10.7, 10.7], "supercells": {"small": {"atoms": 64, "nearest_image_Å": 13.1}, "main": {"atoms": 216, "nearest_image_Å": 19.7, "matrix": [[-3, -6, -3], [-3, 0, 3], [-3, 0, -3]], "k_point": [0.23, -0.23, -0.25]}, "large": {"atoms": 304, "nearest_image_Å": 24.1}}}, "notes_on_the_results": {"notes_with_values_in_HSE06_unless_they_name_another_method": ["For As_Te–Ga_Cd(+1), 2 of 2 relaxations in HSE06 gave no result, so a lower state may be missing.", "As_Te(+1) has more of the host's atoms off their sites than at -1, so its further carriers may be held by the rearranged host as much as by the defect."]}, "run_times": ["search of many r²SCAN relaxations, four at a time, in the small cell, 11 runs (64 atoms): 2,027 to 4,062 s each on 16 vCPUs (AMD EPYC, Intel Xeon).", "r²SCAN relaxation, in the main cell, 26 runs: 7 to 37 s each on one H100.", "HSE06 band edges, in the primitive cell (2 atoms): 16 s on 32 vCPUs (AMD EPYC).", "r²SCAN band edges, in the primitive cell, 2 runs (2 atoms): 8 to 29 s each on 32 vCPUs (AMD EPYC).", "HSE06 relaxation, in the main cell, 4 runs: 29 to 36 s each on one H100.", "HSE06 relaxation, in the main cell, which ended unfinished, 2 runs: 220 to 269 s each on 16 vCPUs (AMD EPYC).", "HSE06 run in the DFT code that was repeated with more memory, which ended unfinished, 2 runs: 812 to 1,961 s each on 60 vCPUs (AMD EPYC, Intel Xeon).", "r²SCAN relaxation, in the large cell, 3 runs: 12 to 21 s each on one H100."]}